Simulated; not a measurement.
{"formula": "TiP2S6", "space_group": "Fdd2", "property": "effective masses", "method": {"name": "r²SCAN+rVV10 without spin–orbit coupling or phonons, as the bare bands' conductivity masses, averaged over each edge's carriers at 300 K", "program": "The DFT code and BoltzTraP2 26.3.1"}, "notes": ["A carrier's mass is the harmonic mean over directions.", "The distance to the next band is the least at one k-point, among the states within 0.1 eV of the edge.", "Coordinates of k are in the reciprocal axes of the conventional cell.", "The remaining notes are on the crystal's structure and ground state.", "The gap in r²SCAN+rVV10 is typically 20 to 30% too narrow, by our tests."], "caution": "Some of these results are doubtful; see the notes after them.", "structure": {"cell": {"a": 7.629, "b": 11.147, "c": 21.025}, "sites": [["Ti", "8a", 0, 0, 0], ["P", "16b", 0.112, 0.0626, 0.1625], ["S", "16b", 0.013, 0.23, 0.1722], ["S", "16b", 0.0182, 0.2178, 0.9879], ["S", "16b", 0.0182, 0.2713, 0.329]], "relaxed_in": "r²SCAN+rVV10", "starting_structure": "a calculated one from the Materials Project"}, "values": {"electron_mass_mₑ": 4.5, "electron_masses_by_direction_mₑ": {"along c": 2.2, "along b": 8.6, "along a": 11}, "electron_density_of_states_mass_mₑ": 6.9, "effective_density_of_conduction_states_at_300_K_per_cm3": 4.5e+20, "conduction_bottom_at": "Γ", "distance_to_the_next_conduction_band_eV": 0.0, "hole_mass_mₑ": 1.9, "hole_masses_by_direction_mₑ": {"along c": 1.6, "along a": 2.0, "along b": 2.4}, "hole_density_of_states_mass_mₑ": 4.5, "effective_density_of_valence_states_at_300_K_per_cm3": 2.4e+20, "valence_top_at": "near k = (0.49, 0.29, 0.01)", "distance_to_the_next_valence_band_eV": 0.16}, "ground_state": {"method": "r²SCAN+rVV10", "program": "dft", "energy_above_hull_meV_per_atom": 0, "magnetic_order": "none"}, "notes_on_the_results": {"notes": ["The remaining notes are on the crystal's structure and ground state.", "The crystal's relaxation began in space group P1 with 18 atoms in the primitive cell, and ended within 0.03 Å of the higher symmetry of space group Fdd2.", "Learned potentials relaxed some other structures of this formula and put them higher, and DFT didn't calculate them, so one may still be lower."], "on_the_method": {"known_error": "We have no test on bands as narrow as its electrons', whose masses depend strongly on the functional, and whose real carriers often hop as small polarons, while in our tests the holes' masses of nine semiconductors were 13% off HSE06's."}}, "run_times": {"this_property": ["r²SCAN+rVV10 single point with band energies, 6 runs (18 atoms, 24 k-points): from 7 s (bands at 1 k-point) to 43 s (bands at 320 k-points) on 16 vCPUs (AMD EPYC), summing to 2.9 min.", "BoltzTraP2, band interpolation and Boltzmann transport (18 atoms, 10 bands, 583 irreducible k-points): 11 s on 4 vCPUs (AMD EPYC).", "Together these used 47 vCPU-minutes."]}}